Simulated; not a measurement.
{"formula": "Zn4InAs3", "space_group": "R-3m", "property": "Seebeck coefficient against doping and temperature", "of": {"carriers": "electrons"}, "method": {"name": "Boltzmann equation at a constant relaxation time, on r²SCAN's bands with spin–orbit coupling", "program": "The DFT code and BoltzTraP2 26.3.1", "known_error": "In our tests on six undoped semimetals at 300 K, it had the wrong sign in four, and missed the measured coefficients by 9 to 177 μV/K. In later tests with the DFT code on ScAs and WSi₂, whose bands overlap by over 1 eV, it had the right signs, and missed their small coefficients by up to 7 μV/K. Our only test on a doped crystal whose bands overlap by over 0.1 eV in r²SCAN was Cu₃SbSe₄, which is really a semiconductor, and there it missed measured coefficients by up to 340 μV/K. Our checks add no k-points between the lines that a note describes, so a value can occasionally be off by several times what they show, above all where many bands cross near an edge, as in a supercell."}, "notes": ["Each mass is that of one parabolic band with as many electrons and the same conductivity or Seebeck coefficient. Those are of the electrons alone, and count the undoped crystal's own among them.", "The values without an axis are for grains of all orientations side by side.", "While one sign of carrier conducts, the coefficient depends on how the relaxation time changes with energy, and not on its length. The second set of values has scattering in proportion to the density of states, which in doped crystals missed measurements by more, nearly always falling short, and sometimes had the wrong sign. Among undoped semimetals it had the measured sign in CoSi, NbP, NbAs, TaAs and ScAs, but on r²SCAN's bands not in Fe₂VAl.", "Doping only moves the Fermi level in the static crystal's bands, which is crude at 10²¹ per cm³. Phonon drag and polarons are left out, and whether the crystal can be so doped or so heated isn't calculated."], "caution": "Some of these results are doubtful; see the notes after them.", "values": {"net_doping_per_cm3": [1e+18, 1e+19, 1e+20, 1e+21], "seebeck_coefficient_microvolt_per_K": {"300 K": [-6, -6, -6, -10], "600 K": [-12, -12, -13, -20], "900 K": [-17, -17, -19, -29]}, "seebeck_coefficient_with_scattering_by_density_of_states_microvolt_per_K": {"300 K": [-3, -3, -3, -3], "600 K": [-6, -6, -6, -5], "900 K": [-9, -9, -9, -8]}, "seebeck_coefficient_by_axis_microvolt_per_K": {"a": {"300 K": [-8, -8, -9, -14], "600 K": [-16, -16, -17, -28], "900 K": [-24, -24, -26, -42]}, "c": {"300 K": [-4, -4, -4, -6], "600 K": [-7, -7, -8, -11], "900 K": [-10, -10, -11, -15]}}, "conductivity_over_relaxation_time_1e18_per_ohm_m_s": {"300 K": [120, 120, 120, 140], "600 K": [120, 120, 120, 150], "900 K": [120, 120, 120, 150]}, "conductivity_over_relaxation_time_by_axis_1e18_per_ohm_m_s": {"a": {"300 K": [86, 87, 88, 110], "600 K": [88, 88, 90, 120], "900 K": [91, 91, 93, 120]}, "c": {"300 K": [180, 180, 180, 210], "600 K": [180, 180, 180, 210], "900 K": [180, 180, 190, 210]}}, "undoped_seebeck_coefficient_microvolt_per_K": {"300 K": -6, "600 K": -12, "900 K": -17}, "undoped_seebeck_coefficient_with_scattering_by_density_of_states_microvolt_per_K": {"300 K": -3, "600 K": -6, "900 K": -9}, "undoped_seebeck_coefficient_by_axis_microvolt_per_K": {"a": {"300 K": -8, "600 K": -16, "900 K": -24}, "c": {"300 K": -4, "600 K": -7, "900 K": -10}}, "undoped_conductivity_over_relaxation_time_1e18_per_ohm_m_s": {"300 K": 120, "600 K": 120, "900 K": 120}, "undoped_conductivity_over_relaxation_time_by_axis_1e18_per_ohm_m_s": {"a": {"300 K": 86, "600 K": 88, "900 K": 91}, "c": {"300 K": 180, "600 K": 180, "900 K": 180}}, "undoped_carriers_of_each_sign_per_cm3": {"300 K": 6.5e+20, "600 K": 6.7e+20, "900 K": 7.1e+20}, "fermi_level_above_the_conduction_band_bottom_eV": {"300 K": [0.48, 0.48, 0.5, 0.66], "600 K": [0.48, 0.48, 0.5, 0.66], "900 K": [0.48, 0.48, 0.5, 0.66]}, "conductivity_mass_in_electron_masses": {"300 K": [0.28, 0.28, 0.28, 0.31], "600 K": [0.28, 0.28, 0.29, 0.32], "900 K": [0.29, 0.29, 0.29, 0.32]}, "seebeck_mass_in_electron_masses": {"300 K": [0.66, 0.66, 0.67, 0.76], "600 K": [0.67, 0.67, 0.68, 0.78], "900 K": [0.69, 0.69, 0.7, 0.8]}, "highest_power_factor_over_relaxation_time_1e10_W_per_m_K2_s": {"300 K": 1.5, "600 K": 5.9, "900 K": 13}, "doping_at_that_power_factor_per_cm3": {"300 K": 1e+21, "600 K": 1e+21, "900 K": 1e+21}, "seebeck_coefficient_at_that_power_factor_microvolt_per_K": {"300 K": -10, "600 K": -20, "900 K": -29}, "overlap_of_these_bands_eV": 1.02}, "structure": {"cell": {"a": 4.139, "c": 34.349}, "sites": [["Zn", "6c", 0, 0, 0.1976], ["Zn", "6c", 0, 0, 0.4141], ["In", "3a", 0, 0, 0], ["As", "3b", 0, 0, 0.5], ["As", "6c", 0, 0, 0.2694]], "relaxed_in": "r²SCAN", "starting_structure": "a calculated one from the Open Quantum Materials Database"}, "ground_state": {"method": "r²SCAN", "program": "dft", "energy_above_hull_meV_per_atom": 93, "magnetic_order": "none"}, "notes_on_the_results": {"notes": ["The undoped crystal's own electrons and holes change the coefficient by 10 μV/K or more up to 10²¹ per cm³ at 300 K, up to 10²¹ at 600 K and up to 10²¹ at 900 K, and the second set's often at heavier doping and lower temperature too. Those values hang on the overlap, and on giving electrons and holes the same relaxation time. r²SCAN can close a real gap. HSE06 gives these bands no gap.", "The bands have an overlap of 1.02 eV, against an overlap of 0.99 eV without spin–orbit coupling. A narrow gap or an overlap can change much with the method, and these results with it.", "Within 0.3 eV of their bottom, the conduction bands have minima at the zone-boundary point k = (0.5, 0, 0.5) (3 valleys). Here k is in the reciprocal axes of the conventional cell. Valleys with a barrier of under 15 meV between them count as one. Where two bands cross, the interpolation can make the crossing look like a valley.", "The sums count the calculated bands' states within 1.2 eV of the band edges, with BoltzTraP2's limit on the Fermi function's argument (fd._FD_XMAX) set to 60. For the second set, our script finds the mean squared velocity at each energy in bins of 0.005 meV, on up to eight randomly shifted k-meshes.", "BoltzTraP2 interpolated the bands from 3,611 k-points that symmetry leaves distinct, and misses further points in and around the overlap by about 1 meV. The crystal's lattice planes lie up to 11.4 Å apart, so each k-point near a band edge was put on a line of 16 across the zone, at right angles to those planes. As a check, the sums were repeated with lines of half as many, and with a Fourier series that is smoother from one line to the next, and on a coarser mesh of the interpolated bands, each time with other random shifts. That changes the given tables of Seebeck coefficients and conductivities by 1% or less, with a coefficient's size taken as at least 86 μV/K and at most 500.", "If the real crystal has a gap, even HSE06 may leave it too narrow or closed, since the structure was relaxed without one, which can move the bonds that set it.", "The undoped values hang on the overlap, and the coefficient above all on the assumption that electrons and holes have the same relaxation time.", "The highest power factor is sought among the dopings of 10¹⁷ to 10²¹ per cm³ that give the coefficient the carriers' own sign, and leave the Fermi level within 0.5 eV of the overlap. At 300, 600 and 900 K it is still rising at one of those limits. At 300, 600 and 900 K its coefficient is under 100 μV/K in size, so the carriers' own conduction of heat would leave a poor thermoelectric."]}, "run_times": {"this_property": ["r²SCAN+SOC single point with band energies, 4 runs (8 atoms, 392 k-points): from 29 s (bands at 42 k-points) to 76 s (bands at 269 k-points) on 16 vCPUs (Intel Xeon), summing to 3.9 min.", "r²SCAN+SOC single point with band energies, 12 runs (8 atoms, 392 k-points): from 1.9 min to 5.3 min (both of those: bands at 237 k-points) on 4 vCPUs (Intel Xeon), summing to 44 min.", "BoltzTraP2, band interpolation and Boltzmann transport, 3 runs (8 atoms, 11 bands): from 3.0 min (2,647 irreducible k-points) to 4.8 min (3,611 irreducible k-points) on 16 vCPUs (AMD EPYC), summing to 12 min.", "BoltzTraP2, band interpolation and Boltzmann transport (8 atoms, 11 bands, 3,611 irreducible k-points): 2.8 min on 4 vCPUs (AMD EPYC).", "BoltzTraP2, band interpolation and search for valleys (8 atoms, 11 bands, 770 irreducible k-points): 35 s on 4 vCPUs (AMD EPYC).", "Together these used 7.4 vCPU-hours."]}}